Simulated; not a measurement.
{"formula": "CsRbBeF4", "space_group": "P2_1/m", "property": "elastic stiffness", "method": {"name": "r²SCAN, from the stresses under strains of about 1% with the atoms relaxed, at 0 K", "program": "dft", "known_error": "In our tests of r²SCAN on semiconductors and insulators without moments, the bulk modulus was typically 6% from the measured one (167 crystals), and the shear modulus 4%, mostly too high (57)."}, "notes": ["The constants are the independent ones, in Voigt's notation, with x along a and y in the plane of a and b.", "The first three moduli are a polycrystal's, as Hill's means of Reuss's and Voigt's bounds, and they give the sound speeds and the Debye temperature. The hydrostatic bulk modulus is a single crystal's, in the limit of zero pressure. The minimum conductivity is Cahill's estimate of what vibrations alone would carry in the same solid fully disordered, at high temperature, and isn't the crystal's.", "An elastically stable crystal can still have unstable vibrations.", "The remaining notes are on the crystal's structure and ground state.", "The gap of a halide in r²SCAN is typically 25 to 35% too narrow, by our tests."], "caution": "The crystal's structure or ground state is in some doubt; see the notes after the results.", "structure": {"cell": {"a": 5.691, "b": 5.807, "c": 8.013, "beta": 95.28}, "sites": [["Cs", "2e", 0.2625, 0.25, 0.1236], ["Rb", "2e", 0.7903, 0.25, 0.5162], ["Be", "2e", 0.2904, 0.25, 0.7134], ["F", "2e", 0.2994, 0.25, 0.5171], ["F", "2e", 0.543, 0.25, 0.8018], ["F", "4f", 0.1535, 0.033, 0.7615]], "relaxed_in": "r²SCAN", "starting_structure": "a calculated one from the Alexandria database"}, "values": {"bulk_modulus_GPa": 22.5, "shear_modulus_GPa": 8.9, "young_modulus_GPa": 23.5, "poisson_ratio": 0.33, "elastically_stable": true, "elastic_constants_GPa": {"C11": 39.2, "C12": 11.9, "C13": 16.8, "C22": 40.2, "C23": 16.7, "C33": 46.9, "C44": 7.2, "C55": 7.7, "C66": 6.8, "C15": -6.2, "C25": -2.6, "C35": -5.4, "C46": -2.4}, "density_g_per_cm3": 3.82, "hydrostatic_bulk_modulus_GPa": 20.8, "bulk_modulus_bounds_GPa": [20.8, 24.1], "shear_modulus_bounds_GPa": [8.0, 9.7], "universal_anisotropy_index": 1.3, "bulk_over_shear_modulus": 2.53, "young_moduli_along_x_y_z_GPa": [29.7, 33.2, 35.1], "linear_compressibilities_along_x_y_z_per_TPa": [20.4, 15.9, 11.8], "longitudinal_sound_speed_km_per_s": 2.99, "transverse_sound_speed_km_per_s": 1.52, "mean_sound_speed_km_per_s": 1.71, "debye_temperature_K": 191, "minimum_lattice_thermal_conductivity_W_per_m_K": 0.47}, "ground_state": {"method": "r²SCAN", "program": "dft", "energy_above_hull_meV_per_atom": 20, "magnetic_order": "none"}, "notes_on_the_results": {"notes": ["The remaining notes are on the crystal's structure and ground state.", "The crystal's relaxation moved far from the starting structure."]}, "run_times": {"this_property": ["r²SCAN relaxation in a fixed cell for the elastic constants, 9 runs (14 atoms, 72 k-points): from 13 s (3 steps) to 53 s (7 steps) on 16 vCPUs, summing to 5.0 min."]}}